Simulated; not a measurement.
{"formula": "Ho2Au2In", "space_group": "P4/mbm", "property": "orbital make-up of the electronic states", "method": {"name": "r²SCAN, with Löwdin's projections of the states", "program": "our DFT code", "known_error": "In our tests on 61 crystals, our DFT code and VASP agreed within 0.05 eV on a centre and 1 point on a share nine times in ten, but another choice of orbitals often changes a share by 10 to 60% of itself, and typically moves a centre by 0.1 eV, or by 0.3 for an early metal's d and 0.7 for a metal's p."}, "notes": ["Our DFT code projects the states on free atoms' orbitals, made orthogonal by Löwdin's method, and our own script averages over energy, so counts and shares are approximate.", "A shell's centre is the mean energy of the middle 80% of its filled states, over all its element's atoms, and its marks are the means around their 10% and 90% points. Its count includes its share of the bonds, so a formally empty shell has one too.", "Energies are from the Fermi level, and states are counted down to −12 eV, or −17 for Ho 5d, In 5s and In 5p. A shell may have gaps between its marks, so its centre is a mean and needn't be a level. Weight in a distant band can pull a mark far out, and the centre too.", "Densities of states are of both spins, and are converged to about 5%, except beside narrow peaks and in dips. Those at the Fermi level are averaged over about 0.1 eV, so beside a steep edge they take in its tail.", "The rest of the states lies in shells that aren't named, such as most elements' outer s, or in no orbital, as between the atoms. Most metals' empty p shells aren't projected on, so their neighbours' counts and shares take in part of that weight.", "The d shell of Ho is wide enough to take in part of the neighbours' states, so its weight in the filled states and at the Fermi level can be too high.", "These states are calculated without spin–orbit coupling, which would split Au 5d and In 5p.", "The remaining notes are on the crystal's structure and ground state.", "Ho is calculated as trivalent, with its 4f electrons held in the core, so their moment and levels are left out. Its PAW file is pslibrary's, regenerated with an added f projector that was set by agreement with VASP.", "The ground state's values with spin–orbit coupling are our DFT code's without it, plus the changes that VASP finds in r²SCAN, since our DFT code can't add it with our PAW files that hold 4f electrons in the core."], "values": {"filled_shells": {"Ho 5d": {"electrons_per_atom": 2.2, "centre_eV": -2.74, "lower_mark_eV": -6.2, "upper_mark_eV": -0.2}, "Au 5d": {"electrons_per_atom": 9.5, "centre_eV": -5.27, "lower_mark_eV": -6.1, "upper_mark_eV": -4.3}, "In 5s": {"electrons_per_atom": 1.2, "centre_eV": -5.61, "lower_mark_eV": -7.6, "upper_mark_eV": -2.3}, "In 5p": {"electrons_per_atom": 2.4, "centre_eV": -2.37, "lower_mark_eV": -5.9, "upper_mark_eV": -0.4}}, "states_at_the_fermi_level_per_eV_per_atom": 0.58, "mean_states_per_eV_per_atom_in_ranges_from_the_fermi_level": {"−1.5 to 0 eV": 0.53, "−0.3 to 0 eV": 0.62, "0 to 0.3 eV": 0.44, "0 to 1.5 eV": 0.48}, "shares_at_the_fermi_level_percent": {"Ho 5d": 56, "In 5p": 15, "Au 5d": 5, "In 5s": 1, "the rest": 23}, "states_at_the_fermi_level_per_eV_per_atom_of_its_element": {"Ho 5d": 0.82, "Au 5d": 0.068, "In 5s": 0.038, "In 5p": 0.45}}, "structure": {"cell": {"a": 7.884, "c": 3.678}, "sites": [["Ho", "4g", 0.1688, 0.6688, 0], ["Au", "4h", 0.3711, 0.8711, 0.5], ["In", "2b", 0, 0, 0.5]], "relaxed_in": "r²SCAN", "starting_structure": "a calculated one from the Materials Project"}, "ground_state": {"method": "r²SCAN", "program": "our DFT code", "energy_above_hull_meV_per_atom": 0, "magnetic_order_without_4f_moments": "none"}, "notes_on_the_results": {"notes": ["Within 1.5 eV of the Fermi level the density of states, per eV and atom and averaged over about 0.1 eV, is highest (0.88) at the upper end of that range. Within 1.5 eV of the Fermi level it is lowest (0.32) at the lower end of that range."]}, "run_times": {"this_property": ["Our DFT code, r²SCAN single point with density of states (10 atoms, 250 k-points, 1,458-point k-mesh for the density of states): 23 s on 16 vCPUs (AMD EPYC)."]}}